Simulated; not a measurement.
{"formula": "Ca4OCl6", "space_group": "P6_3mc", "property": "Pockels effect", "method": {"name": "r²SCAN perturbation theory for χ⁽²⁾, the Raman tensors, the Born charges and the vibrations at Γ, in a clamped cell at 0 K and at low optical frequency", "program": "The DFT code, with our own scripts for combining those by Veithen, Gonze and Ghosez's formula", "known_error": "In our tests on ten bulk crystals with gaps over 1.5 eV in r²SCAN, a main entry was typically 16% from the measured one and 0.6 to 1.3 times it, but three or four times off against films of AlN and GaN, and other entries were rougher."}, "notes": ["r is in Voigt's notation, with x along a and z along c. Symmetry gives the entries that aren't listed, and all change sign in the inverted crystal.", "Each largest value is over all polarisations of the light and directions of the field. The field's sense, which isn't given, is the one that makes r positive, and its parts' signs follow that.", "A field E changes the refractive index n by −n³rE/2.", "The remaining notes are on the crystal's structure and ground state.", "The gap of a halide in r²SCAN is typically 25 to 35% too narrow, by our tests."], "structure": {"cell": {"a": 9.055, "c": 6.849}, "sites": [["Ca", "2b", "1/3", "2/3", 0], ["Ca", "6c", 0.1985, 0.8015, 0.4267], ["O", "2b", "1/3", "2/3", 0.3209], ["Cl", "6c", 0.1372, 0.8628, 0.0425], ["Cl", "6c", 0.4635, 0.5365, 0.7178]], "relaxed_in": "r²SCAN", "starting_structure": "a calculated one from the Materials Project"}, "values": {"largest_r_pm_per_V": 0.79, "largest_n3r_pm_per_V": 4.31, "largest_n3r_over_the_permittivity_along_the_field_pm_per_V": 0.43, "of_the_largest_r": {"light_polarised": "at θ = 44° from z, at any φ", "field": "at θ = 75° from z and at the light's φ", "electrons_part_pm_per_V": 0.06, "ions_part_pm_per_V": 0.73, "clamped_permittivity_along_the_field": 10.2, "vibrations_that_give_most": [{"frequency_cm-1": 92, "part_pm_per_V": 0.44, "kinetic_energy": "60% on Cl and 39% on Ca"}, {"frequency_cm-1": 153, "part_pm_per_V": 0.24, "kinetic_energy": "54% on Cl and 46% on Ca"}, {"frequency_cm-1": 107, "part_pm_per_V": 0.21, "kinetic_energy": "70% on Cl and 30% on Ca"}]}, "r_pm_per_V": {"r51": -0.77, "r33": -0.26, "r13": -0.13}, "electrons_parts_pm_per_V": {"r51": -0.06, "r33": 0.06, "r13": -0.06}, "ions_parts_pm_per_V": {"r51": -0.7, "r33": -0.32, "r13": -0.07}, "refractive_indices_for_light_polarised": {"across c": 1.755, "along c": 1.765}}, "ground_state": {"method": "r²SCAN", "program": "dft", "energy_above_hull_meV_per_atom": 0, "magnetic_order": "none"}, "notes_on_the_results": {"notes": ["The electrons' response keeps r²SCAN's own gap, which is about 6.1 eV on its k-mesh, though a mesh can miss the band edges. The cell is clamped, as above its acoustic resonances, so the part that a piezoelectric strain adds is left out.", "The product n³r is largest for about the same light and field as r.", "The ratio of n³r to the clamped permittivity along the field is largest for about the same light and field as r."]}, "run_times": {"this_property": ["r²SCAN DFPT Raman tensors and χ⁽²⁾ with their ground state (22 atoms, 12 k-points, further k-points of its own for the field's response): 68 s on 16 vCPUs (AMD EPYC).", "r²SCAN DFPT Γ-point phonons, permittivity and Born charges with their ground state (22 atoms, 36 k-points, further k-points of its own for the field's response): 64 s on 16 vCPUs (AMD EPYC).", "Together these used 35 vCPU-minutes."]}}